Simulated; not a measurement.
{"formula": "La2Si2O7", "space_group": "P2_1/c", "property": "dielectric response", "method": {"name": "r²SCAN perturbation theory, at 0 K", "program": "dft", "known_error": "In our tests against measurements, in r²SCAN, electronic permittivities of main-group and closed-shell compounds were typically 4% too high (65 crystals), and static ones under 20 were 4% off (85, mostly measured at room temperature)."}, "notes": ["The indices and the reflectance, at normal incidence, hold well below the gap and above the vibrations, and the polarisability is by Clausius and Mossotti's relation. A single permittivity is a mean over directions, and the single index and the reflectance follow from the mean electronic permittivity. The principal indices are listed lowest first, and the birefringence is their spread.", "Tensors have x along a and y in the plane of a and b, and a Born tensor is that of the atom at its site's listed position, with a row for each direction of the field. An element's sites are numbered in the structure's order.", "The listed frequencies are harmonic, at Γ and transverse, with each degenerate set given once. Stability away from Γ wasn't calculated.", "The remaining notes are on the crystal's structure and ground state.", "The gap in r²SCAN is typically 20 to 30% too narrow, by our tests."], "caution": "The crystal's structure or ground state is in some doubt; see the notes after the results.", "values": {"static_permittivity": 13.3, "electronic_permittivity": 3.22, "ionic_permittivity": 10.1, "refractive_index": 1.8, "principal_refractive_indices": [1.792, 1.796, 1.799], "birefringence": 0.007, "reflectance_below_the_gap": 0.081, "electronic_polarisability_Å3_per_formula_unit": 16.0, "static_permittivity_tensor": [[16.9, 0, -0.9], [0, 11.9, 0], [-0.9, 0, 11.1]], "electronic_permittivity_tensor": [[3.23, 0, 0], [0, 3.21, 0], [0, 0, 3.23]], "born_charges_e": [{"site": "La1", "mean": 4.16, "tensor": [[4.34, -0.19, 0.12], [-0.19, 4.07, -0.59], [0.06, -0.59, 4.06]]}, {"site": "La2", "mean": 3.96, "tensor": [[3.9, -0.12, 0.04], [-0.04, 3.85, 0.34], [0, 0.43, 4.13]]}, {"site": "Si1", "mean": 3.1, "tensor": [[2.95, -0.06, -0.27], [0, 3.1, 0.08], [-0.07, 0.42, 3.24]]}, {"site": "Si2", "mean": 3.18, "tensor": [[2.97, 0.2, 0], [0.09, 3.49, -0.37], [0.04, 0.07, 3.09]]}, {"site": "O1", "mean": -2.05, "tensor": [[-2.4, -0.18, 0.01], [-0.18, -1.67, 0.01], [-0.09, -0.04, -2.1]]}, {"site": "O2", "mean": -2.06, "tensor": [[-1.96, 0.26, 0.05], [0.27, -1.3, 0.31], [0.06, 0.31, -2.91]]}, {"site": "O3", "mean": -2.12, "tensor": [[-2.24, 0.46, 0.03], [0.51, -2.35, -0.09], [0.09, -0.15, -1.76]]}, {"site": "O4", "mean": -2.07, "tensor": [[-2.38, -0.17, -0.18], [-0.27, -2.07, 0.06], [-0.18, 0.14, -1.76]]}, {"site": "O5", "mean": -2.18, "tensor": [[-1.92, 0.02, 0.38], [0.03, -3.04, 0.62], [0.32, 0.68, -1.57]]}, {"site": "O6", "mean": -1.79, "tensor": [[-1.03, -0.12, 0.15], [-0.07, -2.27, 0.93], [0.09, 0.9, -2.06]]}, {"site": "O7", "mean": -2.14, "tensor": [[-2.23, -0.02, -0.34], [-0.03, -1.81, -0.02], [-0.33, -0.02, -2.37]]}], "infrared_active_frequencies_cm-1": [79, 87, 88, 101, 103, 111, 112, 124, 125, 130, 143, 144, 154, 161, 174, 182, 183, 193, 196, 210, 211, 226, 229, 249, 250, 278, 281, 294, 309, 312, 323, 341, 358, 377, 384, 436, 458, 460, 474, 478, 489, 497, 503, 518, 523, 551, 571, 724, 726, 843, 847, 861, 863, 892, 898, 918, 928, 960, 975, 985, 993, 1067, 1090], "permittivity_that_each_adds": [0.02, 0.88, 0.33, 0.06, 1.02, 0.29, 0.35, 0.91, 0.06, 0.29, 0.17, 0.03, 0.05, 0.15, 0.01, 1.21, 0.02, 0.72, 0.22, 0.27, 0.0, 0.08, 0.4, 0.23, 0.66, 0.1, 0.19, 0.02, 0.02, 0.0, 0.05, 0.03, 0.0, 0.03, 0.02, 0.07, 0.1, 0.12, 0.01, 0.02, 0.02, 0.01, 0.13, 0.05, 0.0, 0.0, 0.0, 0.01, 0.02, 0.06, 0.01, 0.01, 0.08, 0.05, 0.0, 0.15, 0.08, 0.02, 0.02, 0.01, 0.04, 0.04, 0.03], "other_optical_frequencies_cm-1": [61, 72, 83, 86, 90, 97, 108, 109, 116, 123, 123, 132, 135, 147, 153, 158, 163, 165, 175, 187, 192, 196, 202, 217, 226, 239, 242, 271, 275, 288, 297, 312, 315, 326, 330, 362, 394, 402, 447, 455, 459, 460, 473, 482, 489, 503, 534, 542, 557, 567, 731, 735, 844, 845, 859, 867, 894, 898, 931, 948, 960, 969, 989, 997, 1059, 1074], "highest_polar_longitudinal_frequency_cm-1": 1123}, "measured": ["Measured on La2Si2O7 (phase not stated): refractive index 1.762 (at 589 nm, greatest principal value).", "Measured on La2Si2O7 (phase not stated): refractive index 1.752 (at 589 nm, least principal value)."], "structure": {"cell": {"a": 5.444, "b": 8.794, "c": 14.23, "beta": 112.09}, "sites": [["La", "4e", 0.0201, 0.189, 0.2673], ["La", "4e", 0.346, 0.1097, 0.5891], ["Si", "4e", 0.2945, 0.7431, 0.028], ["Si", "4e", 0.4113, 0.5094, 0.6795], ["O", "4e", 0.0754, 0.6529, 0.0598], ["O", "4e", 0.2277, 0.7339, 0.9077], ["O", "4e", 0.2462, 0.5856, 0.7417], ["O", "4e", 0.2738, 0.035, 0.7538], ["O", "4e", 0.3345, 0.1683, 0.1734], ["O", "4e", 0.3315, 0.5821, 0.5668], ["O", "4e", 0.4294, 0.1445, 0.4208]], "relaxed_in": "r²SCAN", "starting_structure": "a calculated one from the Materials Project"}, "ground_state": {"method": "r²SCAN", "program": "dft", "energy_above_hull_meV_per_atom": 5, "magnetic_order": "none"}, "notes_on_the_results": {"notes": ["Of the 10.1 that the ions add to the mean permittivity, 1.21 comes from the vibration at 182 cm⁻¹ (kinetic energy 66% O and 24% La), 1.02 from that at 103 cm⁻¹ (49% La, 37% O and 14% Si) and 0.91 from that at 124 cm⁻¹ (50% La and 45% O). The lowest vibration that adds 0.1 or more is at 87 cm⁻¹ (45% La, 44% O and 11% Si), and adds 0.88. The polar vibrations' mean frequency, weighted by what each adds and taken over inverse squares, is 140 cm⁻¹.", "The lowest optical vibration's kinetic energy is 78% La and 15% O, and the highest one's 72% O and 28% Si.", "The structure's symmetry forbids piezoelectricity.", "The remaining notes are on the crystal's structure and ground state.", "The crystal lies 5 meV per atom above another structure of this formula, in space group P4_1."]}, "run_times": {"this_property": ["r²SCAN DFPT Γ-point phonons, permittivity and Born charges with their ground state (44 atoms, 20 k-points, further k-points of its own for the field's response): 2.6 min on 16 vCPUs (AMD EPYC)."]}}